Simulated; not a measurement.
{"formula": "TlI3", "space_group": "R-3m", "property": "refractive index and optical absorption", "method": {"name": "r²SCAN+rVV10 by independent particles, moved to HSE06's gap, without excitons, local fields, phonons or spin–orbit coupling", "program": "dft", "known_error": "In our tests on 54 crystals with direct gaps over 1.2 eV, it missed the refractive index measured below the gap by 3% on average, while Abbe numbers were about a quarter too high, and absorption near the edge was often only half the measured."}, "notes": ["Local fields, which are strong in a molecule or a molecular ion, would lower the index most along its bonds, and can halve the birefringence.", "The onsets share the error of HSE06's gap. In our tests on ten halides of Tl or Pb, HSE06 without spin–orbit coupling missed the measured gap by 0.3 eV on average, either way.", "Coordinates of k are in the reciprocal axes of the conventional cell.", "The remaining notes are on the crystal's structure and ground state.", "With spin–orbit coupling a gap in r²SCAN+rVV10 is usually too narrow, so it needn't be nearer the real one than the gap without."], "caution": "Some of these results are doubtful; see the notes after them.", "values": {"refractive_index_at_long_wavelengths": 2.55, "electronic_permittivity": 6.52, "refractive_index_at_589_nm": 3.23, "refractive_index_at_589_nm_by_polarisation": {"across c": 2.41, "along c": 4.45}, "birefringence_at_long_wavelengths": 1.323, "birefringence_at_589_nm": 2.04, "abbe_number": null, "onset_of_direct_absorption_at_1_per_μm_eV": 1.91, "onset_above_band_gap_eV": 0.56, "onset_of_direct_absorption_at_10_per_μm_eV": 1.97, "direct_absorption_at_589_nm_per_μm": 14, "efficiency_of_an_ideal_solar_cell_0.5_μm_thick_by_direct_absorption_percent": 15.9}, "structure": {"cell": {"a": 4.698, "c": 29.965}, "sites": [["Tl", "3a", 0, 0, 0], ["I", "3b", 0, 0, 0.5], ["I", "6c", 0, 0, 0.4027]], "relaxed_in": "r²SCAN+rVV10", "starting_structure": "a calculated one from the Open Quantum Materials Database"}, "ground_state": {"method": "r²SCAN+rVV10", "program": "dft", "energy_above_hull_meV_per_atom": 112, "magnetic_order": "none"}, "notes_on_the_results": {"notes": ["Every transition is moved up by 0.49 eV, which makes the least direct gap 1.91 eV, as in HSE06. The band gap in HSE06 is 1.34 eV, and without phonons nothing is absorbed between the two.", "The transition across r²SCAN+rVV10's least direct gap, at a point near k = (0.16, 0.42, 1), is allowed: its Kane energy 2|p|²/m is 1.15 eV, as a mean over polarisations (0.25 across c and 3.0 along c).", "Up to 9 eV, the mean ε₂, smoothed by 0.1 eV, has peaks of 8.0 at 2.4 eV, 11 at 3.3 eV, 6.0 at 5.5 eV and 3.8 at 8.3 eV.", "Light of 589 nm lies above the direct gap, so the index there is the real part of a complex one, which we haven't tested and which can change fast with the wavelength. The mean index doesn't rise from 656 nm to 486, where it is 3.42 and 2.29, so it has no Abbe number.", "Sunlight (AM1.5G) offers 34.9 mA/cm² above the band gap of 1.34 eV, of which a film 500 nm thick on a mirror, with no reflection at its front, absorbs 16.8 by direct transitions. With only the radiative loss of a perfect absorber with that gap, a film's efficiency would be 15.9%. With so indirect a gap a real film also absorbs with a phonon's help, as silicon does, and could be far more efficient.", "Spin–orbit coupling, which is left out, narrows the least direct gap by 0.10 eV, and may move the onsets by as much.", "The remaining notes are on the crystal's structure and ground state.", "The crystal's relaxation moved far from the starting structure.", "The crystal lies 112 meV per atom above another structure of this formula, one from the Materials Project in space group Pnma.", "At its size, the gap in r²SCAN+rVV10 is typically 20 to 40% too narrow, by our tests, and can be under half the real one."]}, "run_times": {"this_property": ["HSE06 single point with band energies (4 atoms, 100 k-points, bands at 3 k-points): 27 s on 16 vCPUs (Intel Xeon).", "r²SCAN+rVV10 single point with independent-particle optics (4 atoms, 242 k-points, 121-point k-mesh for the optics, 64 bands, k·p interpolation between the k-points): 37 s on 4 vCPUs (Intel Xeon).", "r²SCAN+rVV10 single point with independent-particle optics (4 atoms, 242 k-points, 1 k-point for the optics, 9 empty bands): 30 s on 4 vCPUs (Intel Xeon).", "Together these used 12 vCPU-minutes."]}}